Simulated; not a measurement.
{"formula": "C16H20Gd2O20S2", "space_group": "P-1", "property": "refractive index and optical absorption", "method": {"name": "r²SCAN+rVV10 by independent particles, moved to HSE06's gap, without excitons, local fields, phonons or spin–orbit coupling", "program": "dft", "known_error": "We have no test on magnets, and in our tests on 54 other crystals with direct gaps over 1.2 eV, it missed the refractive index measured below the gap by 3% on average."}, "notes": ["Coordinates of k are in the reciprocal axes of the conventional cell.", "The remaining notes are on the crystal's structure and ground state.", "The gap in r²SCAN+rVV10 is typically 20 to 30% too narrow, by our tests.", "r²SCAN+rVV10 can choose the wrong magnetic order, or give one to a crystal that really has none."], "caution": "The crystal's structure or ground state is in some doubt; see the notes after the results.", "values": {"refractive_index_at_long_wavelengths": 1.71, "electronic_permittivity": 2.93, "refractive_index_at_589_nm": 1.74, "refractive_index_at_589_nm_by_polarisation": {"nearly perpendicular to the bc plane": 1.62, "at 47° from c": 1.79, "at 28° from b": 1.81}, "birefringence_at_long_wavelengths": 0.174, "birefringence_at_589_nm": 0.197, "abbe_number": 32, "onset_of_direct_absorption_at_1_per_μm_eV": 4.78, "onset_above_band_gap_eV": 0.03, "onset_of_direct_absorption_at_10_per_μm_eV": 5.09, "direct_absorption_at_589_nm_per_μm": 0, "efficiency_of_an_ideal_solar_cell_0.5_μm_thick_by_direct_absorption_percent": 0.0}, "structure": {"cell": {"a": 7.654, "b": 8.547, "c": 10.277, "alpha": 71.01, "beta": 87.17, "gamma": 68.71}, "sites": [["Gd", "2i", 0.1697, 0.2243, 0.1084], ["H", "2i", 0.2212, 0.2408, 0.6343], ["H", "2i", 0.2581, 0.8314, 0.4022], ["H", "2i", 0.2687, 0.3361, 0.3848], ["H", "2i", 0.2871, 0.6328, 0.2696], ["H", "2i", 0.2561, 0.5518, 0.0697], ["H", "2i", 0.3003, 0.0399, 0.4262], ["H", "2i", 0.4495, 0.3885, 0.1329], ["H", "2i", 0.4319, 0.8799, 0.9722], ["H", "2i", 0.425, 0.0525, 0.8605], ["H", "2i", 0.4685, 0.0769, 0.344], ["C", "2i", 0.0883, 0.9158, 0.0324], ["C", "2i", 0.1765, 0.417, 0.8079], ["C", "2i", 0.2081, 0.4841, 0.6593], ["C", "2i", 0.2171, 0.6524, 0.5924], ["C", "2i", 0.2292, 0.3706, 0.5832], ["C", "2i", 0.2463, 0.7041, 0.4529], ["C", "2i", 0.2552, 0.424, 0.4433], ["C", "2i", 0.2641, 0.5905, 0.3782], ["O", "2i", 0.0212, 0.8803, 0.7153], ["O", "2i", 0.0578, 0.5148, 0.8657], ["O", "2i", 0.0877, 0.7738, 0.0223], ["O", "2i", 0.2177, 0.935, 0.0887], ["O", "2i", 0.2674, 0.2555, 0.8752], ["O", "2i", 0.2936, 0.9233, 0.6023], ["O", "2i", 0.3173, 0.4224, 0.102], ["O", "2i", 0.3394, 0.0847, 0.3338], ["O", "2i", 0.3339, 0.6739, 0.8144], ["O", "2i", 0.5101, 0.0768, 0.111], ["S", "2i", 0.2175, 0.7924, 0.6879]], "relaxed_in": "r²SCAN+rVV10", "starting_structure": "a measured one from the Crystallography Open Database"}, "ground_state": {"method": "r²SCAN+rVV10", "program": "dft", "energy_above_hull_meV_per_atom": 116, "magnetic_order": "ferromagnetic", "kind_of_order_is_decided_in_this_method": false}, "notes_on_the_results": {"notes": ["Every transition is moved up by 0.96 eV, which makes the least direct gap 4.76 eV, as in HSE06. That is also its band gap, to within 0.02 eV.", "The transition across r²SCAN+rVV10's least direct gap, at the zone-boundary point k = (0, 0.5, 0.5), is weak: its Kane energy 2|p|²/m is 0.26 eV, as a mean over polarisations. That is summed over the 2 transitions within about 0.03 eV of the lowest. The first transition at that point whose mean Kane energy is 1 eV or more lies 0.40 eV higher.", "Some polarisation reaches 1 per μm at 4.76 eV, and at 5.54 eV all of them do, a spread of 0.78 eV. The first polarisation lies at 53° from b and the last nearly perpendicular to the bc plane, 74° apart. In between, the strongest absorption falls back to 1.2 per μm, at 5.01 eV.", "Up to 12 eV, the mean ε₂, smoothed, has peaks of 2.7 at 5.4 eV, 3.6 at 6.2 eV and 1.0 at 7.5 eV.", "In a magnet one shift for all transitions is crude, and those within an ion's own shell, which colour many such crystals, are missing. Local fields would lower the index and the absorption most for light polarised perpendicular to its chains. r²SCAN+rVV10 misplaces the f levels of Gd, so the transitions from or to them are unreliable.", "The onsets share the error of HSE06's gap. In our tests on crystals other than halides to which it gave 4 to 6 eV, HSE06 missed 14 measured band gaps by 0.4 eV on average, nearly always too narrow, and 28 edges of absorption by as much, either way.", "The remaining notes are on the crystal's structure and ground state.", "Its volume ends 5% smaller than in the measured structure from which it began. The calculation leaves out thermal and zero-point expansion.", "The magnetic order is undecided, since the lowest states are too close to rank with confidence."]}, "run_times": {"this_property": ["HSE06 single point with band energies (60 atoms, 12 k-points, bands at 8 k-points, spin-polarised): 2.6 min on 16 vCPUs (AMD EPYC).", "r²SCAN+rVV10 single point with independent-particle optics, 2 runs (60 atoms, 72 k-points, spin-polarised): 4.1 min (1 k-point for the optics, 114 empty bands) and 36 min (168 empty bands) on 16 vCPUs (AMD EPYC).", "Together these used 11 vCPU-hours."]}}